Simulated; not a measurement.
{"material": "A free film of polar orthorhombic (Pca2₁) ZrO2 with (111) faces, 5 layers of cations thick, at its crystal's own lattice, with 4 × (O replaced by NH) on each face of the cell", "series": ["A free film of polar orthorhombic (Pca2₁) ZrO2 with (111) faces, 5 layers of cations thick, at its crystal's own lattice, with both faces ended alike. What changes is the ending.", "A free film of a compound in the phase polar orthorhombic (Pca2₁) with (111) faces, 5 layers of cations thick, at its crystal's own lattice, with 4 × (O replaced by NH) on each face of the cell. What changes is the compound.", "A free film of ZrO2 with faces that come from the fluorite cube's {111}, 5 layers of cations thick, at its crystal's own lattice, with 4 × (O replaced by NH) on each face of the cell. What changes is the phase and its face.", "A free film of polar orthorhombic (Pca2₁) ZrO2 with (111) faces, 5 layers of cations thick, at its crystal's own lattice, with n × (O replaced by NH) on each face of the cell. What changes is the number n."], "method": "Plane-wave PAW DFT in VASP 6.6.1, with static nuclei and a 600 eV cutoff, on a neutral periodic film of Zr20O32N8H8 with 14 Å of vacuum and a dipole correction. It was cut from the crystal's r²SCAN+rVV10 structure (indexed on a cell of 5.273, 5.062 and 5.085 Å at 90.0°, 90.0° and 90.0°), with a face of 7.175 × 7.310 Å at 60.8°. Energies are on a 1×2 k-mesh that is shifted off Γ. Levels are on a 2×2 one with Γ, which can miss a band's edge, and so are HSE06's energies, as differences from r²SCAN+rVV10's. One-shot HSE06 is HSE06's energy and levels on r²SCAN+rVV10's orbitals, without self-consistency. There is no vibrational energy, substrate or electrode. The learned potential PET-MAD, with an electrostatic term of ours, relaxed 1628 arrangements of a face on 1 cut of the crystal, with the inside held, and then 48 whole films. It also relaxed 4 starts made from the forms that like films take at another thickness or strain, in a smaller cell or in a like compound. With steps from PET-MAD, r²SCAN+rVV10 relaxed 6 structures, and this is the lowest that keeps the phase. The others ended +0.04, +0.08, +0.63, +0.67 and +0.71 eV from it. No larger cell was searched, and no other phase unless this film or a like one fell into it. Every atom was free, with no symmetry. The other functionals' values are single points on that structure and on its crystal's. By our own marks, a film keeps its phase if at most a twentieth of its middle layers' bonds break, as few are new, and as vectors they lie within 0.35 Å of the crystal's on average. A bond that moves by over 1.2 Å counts as broken.", "known_errors": ["We have no measured energy for this sort of ending.", "The crystals' ionisation energies in HSE06, one-shot or self-consistent, against 9 from photoemission on oxides and GaN: 7% off on average (our mark is 10%), and 3 are too large in size; the changes between them are 71% off (mark 50%), and 24 of 27 go the right way. This missed our marks.", "A search with twice the effort, from another seed, found a lower form, by over 0.02 J/m², in 3 of 34 films with an ending or moved ions that keep their phase. The largest gain was 0.09 J/m², or 8% of their mean surface energy.", "The records give the forms so found, but a film with no such start may have missed as much.", "With hydrogen on the faces, the levels depend on which of several nearly tied arrangements is lowest. In 33 of our first 94 watered films with several forms, those within 0.1 eV of each other differed by over 0.5 eV in the vacuum's step, and by up to 1.9 eV, or 30% of an ionisation energy.", "In PBEsol, Quantum ESPRESSO's energies for each area differ from VASP's by 1.1% on average, in 82 of our bare films.", "On average over the 319 of our bare ZrO2 films that had both, one-shot HSE06 differs from self-consistent HSE06 by 0.2% in the energy for each area, +0.05 eV (+0.6%) in the ionisation energy and +0.12 eV (+2.4%) in the gap."], "doubts": ["Some of these results are doubtful; see the notes after them."], "thickness_at_the_crystal's_density_nm": 1.48, "r²SCAN+rVV10_phase": "Of the 53 bonds that its middle has as cut, it has broken 0, and it has made 0 new. As vectors they lie 0.13 Å from the crystal's. The coordination there is 6.6. So it keeps its phase.", "energies": {"about": "The film's energy over that of its crystal and the gases, for the area of its two faces, so it's their mean. The cell takes up 8 NH3 and gives off 8 H2O, as free molecules at 0 K.", "excess_energy_J_per_m2": {"r²SCAN+rVV10": 3.098, "r²SCAN": 2.906, "PBEsol": 2.665, "LDA": 2.904, "one-shot HSE06": 2.687, "spread_as_percent_of_the_main_value": 14}, "the_compound's_usual_phase": "monoclinic (P2₁/c)", "the_film's_energy_over_that_phase's_crystal_and_the_gases_meV_per_cation": {"r²SCAN+rVV10": 919.5, "r²SCAN": 880.1, "PBEsol": 813.4, "LDA": 869.6, "one-shot HSE06": 829.7}, "its_own_crystal's_part_of_that_meV_per_cation": {"r²SCAN+rVV10": 34.8, "r²SCAN": 50.0, "PBEsol": 52.3, "LDA": 40.1, "one-shot HSE06": 62.4}, "coverage": "8.74 × (O replaced by NH) per nm²", "energy_of_the_change_from_the_bare_film_eV": {"for": "each (O replaced by NH)", "r²SCAN+rVV10": 1.077, "r²SCAN": 1.112, "PBEsol": 0.981, "LDA": 0.978, "one-shot HSE06": 1.029, "methods_agree_on_the_sign": "yes"}}, "r²SCAN+rVV10_stress": {"about": "The film's stress beyond its crystal's, as the mean of its two faces. It's positive where a face would shrink, and x is along the cell's first axis.", "excess_stress_N_per_m": {"xx": 0.82, "yy": 2.02, "xy": -0.15}}, "r²SCAN+rVV10_polarisation": {"the_crystal's_bound_charge_by_formal_charges": "0.91 e on each face of the cell (32 μC/cm²), positive on the bottom", "cations'_mean_shift_against_the_anions_along_x_y_and_the_normal_A": {"in_the_crystal": [0.205, -0.115, -0.169], "in_the_film's_middle": [0.2, -0.085, -0.056]}, "about_that_shift": "The film's is the crystal's, plus the mean change in each middle cation's offset from the centre of the 8 anions that are its nearest in the unstrained crystal. ", "that_shift_in_the_middle_along_the_crystal's_as_percent_of_it": 72}, "levels_eV": {"the_top's_vacuum_over_the_bottom's": {"r²SCAN+rVV10": 1.27, "r²SCAN": 1.27, "PBEsol": 1.17, "LDA": 1.21}, "about_the_edges": "Against the vacuum beside each face. The film's own edges are its last filled and first empty levels, wherever in the film they lie. The crystal's edges are those of the bulk, placed by the mean potential at the middle layers' cations, so they leave out surface states and confinement.", "the_film's_own_edges": {"r²SCAN+rVV10": {"top": {"ionisation_energy": 5.34, "electron_affinity": 2.43}, "bottom": {"ionisation_energy": 4.07, "electron_affinity": 1.15}, "gap": 2.92}, "one-shot HSE06": {"top": {"ionisation_energy": 5.92, "electron_affinity": 2.08}, "bottom": {"ionisation_energy": 4.65, "electron_affinity": 0.8}, "gap": 3.85}}, "the_crystal's_edges": {"r²SCAN+rVV10": {"top": {"ionisation_energy": 6.12, "electron_affinity": 1.74}, "bottom": {"ionisation_energy": 4.85, "electron_affinity": 0.46}, "gap": 4.39}, "one-shot HSE06": {"top": {"ionisation_energy": 6.87, "electron_affinity": 1.26}, "bottom": {"ionisation_energy": 5.59, "electron_affinity": -0.01}, "gap": 5.6}}, "change_in_the_crystal's_ionisation_energy_from_the_bare_film_as_the_faces'_mean": {"r²SCAN+rVV10": -1.96, "one-shot HSE06": -1.96, "methods_agree_on_the_sign": "yes"}}, "r²SCAN+rVV10_structure": {"about": "Coordinations are Hoppe's effective ones, with their weighted bond lengths. An anion's charge is Bader's, with its hydrogens'. A face's anions are those down to 1.2 Å under its outer layer of cations.", "space_group_within_0.05_A": "P1", "its_cut_leaves_two_like_faces": false, "the_crystal": {"coordination": 6.8, "bond_A": 2.148, "bader_charge_e": 2.68, "anions": ["4 O on 3 cations at 2.12 Å, -1.33 e", "4 O on 4 cations at 2.19 Å, -1.35 e"]}, "layers_of_cations_from_the_top": {"coordination": [5.9, 6.6, 6.6, 6.7, 5.5], "bond_A": [2.154, 2.157, 2.139, 2.144, 2.157], "bader_charge_e": [2.57, 2.64, 2.68, 2.68, 2.55]}, "spacings_between_them_A": [2.877, 2.983, 2.987, 2.913], "their_changes_from_the_crystal's_percent": [-3.0, 0.6, 0.7, -1.8], "each_face's_anions_and_any_foreign_ones_inside": {"top": ["1 N on 4 cations at 2.14 Å, -1.67 e", "2 NH2 on 2 cations at 2.32 Å, -0.66 e", "4 O on 3 cations at 2.17 Å, -1.34 e", "1 O on 4 cations at 2.17 Å, -1.35 e"], "bottom": ["1 N on 4 cations at 2.11 Å, -1.65 e", "2 NH on 3 cations at 2.30 Å, -1.25 e", "1 NH2 on 2 cations at 2.39 Å, -0.69 e", "3 O on 3 cations at 2.15 Å, -1.36 e", "1 O on 4 cations at 2.21 Å, -1.36 e"], "inside": ["1 N on 4 cations at 2.12 Å, -1.66 e"]}, "cell_A": [[7.175, 0.0, 0.0], [3.572, 6.378, 0.0], [0.0, 0.0, 30.1]], "fractional_positions": {"H": "0.2016 0.1860 0.7674; 0.2756 0.3619 0.7627; 0.6589 0.1050 0.7615; 0.7763 0.8506 0.7601; 0.2928 0.9269 0.2394; 0.2940 0.3872 0.2360; 0.7604 0.9058 0.2334; 0.0379 0.0457 0.2326", "N": "0.2321 0.2712 0.7447; 0.7263 0.9799 0.7406; 0.6584 0.6958 0.6800; 0.9857 0.5366 0.6230; 0.9656 0.5735 0.3289; 0.2944 0.3957 0.2699; 0.7680 0.9012 0.2673; 0.1524 0.9901 0.2567", "O": "0.2959 0.8690 0.7236; 0.7861 0.3262 0.7186; 0.1288 0.6494 0.7054; 0.5113 0.2610 0.6674; 0.1251 0.1706 0.6662; 0.9224 0.9506 0.6395; 0.3954 0.6354 0.6286; 0.4602 0.9998 0.6195; 0.7965 0.3328 0.5983; 0.3319 0.3556 0.5761; 0.7833 0.8745 0.5679; 0.1731 0.9488 0.5650; 0.5877 0.6400 0.5378; 0.0604 0.3222 0.5263; 0.6419 0.2279 0.5221; 0.1259 0.6746 0.5218; 0.4606 0.0207 0.4985; 0.9864 0.0356 0.4779; 0.4396 0.5545 0.4679; 0.8376 0.6369 0.4653; 0.2512 0.3272 0.4372; 0.7181 0.0095 0.4272; 0.3018 0.9088 0.4251; 0.7869 0.3623 0.4230; 0.1210 0.7075 0.3959; 0.6396 0.7233 0.3798; 0.1061 0.2233 0.3707; 0.4982 0.3166 0.3648; 0.9085 0.0258 0.3374; 0.3888 0.6813 0.3258; 0.4462 0.0412 0.3250; 0.7725 0.3917 0.2849", "Zr": "0.9853 0.9981 0.7013; 0.4717 0.5507 0.6943; 0.9762 0.4779 0.6925; 0.4540 0.0171 0.6923; 0.6634 0.6769 0.6055; 0.6414 0.1687 0.6023; 0.1369 0.2207 0.5967; 0.1233 0.6986 0.5936; 0.3208 0.3583 0.5036; 0.3054 0.8514 0.5031; 0.7979 0.8997 0.4991; 0.7842 0.3944 0.4959; 0.9784 0.0417 0.4060; 0.9688 0.5282 0.4021; 0.4555 0.5827 0.4000; 0.4469 0.0693 0.3966; 0.6546 0.7148 0.3087; 0.1107 0.2635 0.3034; 0.0963 0.7480 0.3033; 0.6121 0.2200 0.3022"}}, "notes_on_the_results": {"doubts": ["By formal charges, the crystal's polarisation and any moved ions leave over 11 μC/cm² on each face. So its energy and stress include those of the field and the changed polarisation throughout it, and aren't its faces' own."]}, "run_times": ["a crystal's r²SCAN+rVV10 relaxation in VASP, with steps from PET-MAD, 10 runs (12 to 24 atoms): 274 to 1,537 s each on 16 vCPUs (AMD EPYC, Intel Xeon).", "a search of the faces with the learned potential PET-MAD, 5 runs (60 to 68 atoms): 288 to 1,081 s each on 16 vCPUs (AMD EPYC, Intel Xeon).", "a film's r²SCAN+rVV10 relaxation in VASP, with steps from PET-MAD, 9 runs (60 to 68 atoms): 600 to 2,165 s each on 16 vCPUs (AMD EPYC, Intel Xeon).", "relaxations with the learned potential PET-MAD, 3 runs (60 to 68 atoms): 31 to 103 s each on 8 vCPUs (AMD EPYC, Intel Xeon).", "a film's single points in VASP, in r²SCAN+rVV10, r²SCAN, PBEsol and the LDA, with Bader's charges by critic2, 2 runs (60 to 68 atoms): 1,287 to 2,123 s each on 16 vCPUs (AMD EPYC, Intel Xeon).", "a film's one-shot HSE06 single point in VASP, after one in r²SCAN+rVV10, 2 runs (60 to 68 atoms): 1,203 to 1,886 s each on 16 vCPUs (AMD EPYC).", "a crystal's single points in VASP, in r²SCAN+rVV10, r²SCAN, PBEsol and the LDA, with Bader's charges by critic2 (12 atoms): 209 s on 8 vCPUs (Intel Xeon).", "a crystal's one-shot HSE06 single point in VASP, after one in r²SCAN+rVV10, 3 runs (12 atoms): 171 to 297 s each on 8 vCPUs (AMD EPYC).", "a crystal's single points in VASP, in r²SCAN+rVV10, r²SCAN, PBEsol and the LDA, with Bader's charges by critic2, 2 runs (12 atoms): 179 to 240 s each on 16 vCPUs (AMD EPYC).", "a crystal's r²SCAN+rVV10 relaxation in VASP, with steps from PET-MAD, 2 runs (12 atoms): 330 to 446 s each on 8 vCPUs (Intel Xeon).", "a molecule's r²SCAN+rVV10 relaxation in VASP, and its single points in the other functionals, 2 runs (3 to 4 atoms): 344 to 457 s each on 16 vCPUs (AMD EPYC, Intel Xeon)."]}